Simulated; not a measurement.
{"material": "amorphous SiO₂/largely crystalline HfO₂ with an oxide layer of Al", "family": "dipole layers between amorphous silica and largely crystalline hafnia", "design": {"dopant": "Al", "codopant": null, "share": 50}, "added_cations_1e14_per_cm2": {"Al": 7.26}, "method": "Learned potentials made this structure. NEP89 quenched the two films, and PET-MAD relaxed them, and then, with every mass set to 25 u, melted the middle of the stack at 5000 K, held it at 3200 K for 4.5 ps, cooled it to 1400 K in 9 ps and then to 100 K, and relaxed it. r²SCAN at 500 eV (PAW, Γ point, dipole correction) then relaxed it for up to 12 steps, towards 0.12 eV/Å. Atoms tagged 0 stayed where the potentials put them, and those tagged 2 moved as one body. The undoped stacks' and crystalline oxides' values were calculated beforehand in the DFT code, with the same PAW files. A threshold shift is the vacuum step of a blank, which is the same stack with a layer of HfO₂, less this stack's.", "check_against_measurements": "This method missed its check: for six elements, differences between mean shifts were 0.32 V off, where 0.25 was allowed and predicting no change gives 0.44. That supports a large change's direction, and not its size. The other quantities are unchecked. Measured with Al alone, in other stacks: +40 mV for each 10¹⁴/cm² (Suarez-Segovia et al., IEEE Electron Device Letters), and +0.12 V for 0.56 nm of its oxide (Zheng et al., IEEE Transactions on Electron Devices, 2022).", "limits": "There is no silicon channel, gate metal or fixed charge, and the layer was put at the interface by hand. The potentials have no explicit long-range electrostatics. PET-MAD's energies favour large dipoles more than r²SCAN's do, so it probably exaggerates differences between layers. The slab's free faces can set its gap. The melt's height is fixed by an assumed volume for each oxide, which the added thickness mostly repeats.", "note": "This is one small glass. Its step scatters from glass to glass by 0.6 to 1.2 V, depending on the layer, so only the mean of many is a prediction. A state's shares are as the DFT code divides it among the atoms, and another division would give other shares.", "zero_of_the_shifts": "The blank only adds HfO₂ to HfO₂, which should shift nothing, yet its vacuum step lies 0.26 ± 0.05 V from that of the stack with no layer, for an unknown cause. So the zero of these shifts is unsure by about that much, and those from the blank were mostly more negative than the measured ones.", "threshold_shift_of_all_cells_V": {"mean": 0.183, "standard_error": 0.08, "cells": 128, "mean_from_the_stack_with_no_layer": 0.448}, "r2SCAN": {"vacuum_step_hafnia_less_silica_eV": -2.66, "slab_gap_eV": 3.645, "highest_filled_state_shares": {"O": 0.96, "Si": 0.03, "Hf": 0.0, "Al": 0.01}, "lowest_empty_state_shares": {"O": 0.39, "Si": 0.0, "Hf": 0.61, "Al": 0.0}, "threshold_shift_V": 1.43, "largest_force_left_eV_per_angstrom": 0.083, "dopants": {"Al": {"effective_coordination_number": 4.18, "oxygen_bond_angstrom": 1.806, "share_of_its_oxygens_on_Si": 0.35, "share_of_its_oxygens_on_Hf": 0.52}}, "Si_O_Si_bridges": 44, "oxygens_on_one_Si": 8, "O_O_bonds": 0}, "structure_from_the_learned_potentials": {"cell_angstrom": [10.5, 10.5, 29.0], "elements": "O Si O O Si Si O O O O O Si O Si O Si O O Si O O O O Si Si O Si O Si O Si O O O Si Si O O Si O O O Si O Si O Si Si Si O O O Si Si O O O Si O O O O O O O Si O O O O O O O O O Hf Hf O O O O O O O O Hf O O O O O O O Hf O O O O O O Hf Hf O O O O Hf O Hf Hf O O O Hf Hf O O O O Hf O O O Hf O Hf O O O Hf Hf Hf O Hf O Hf O Hf Hf Hf Hf O O Hf Al O O O O Al O Al O Al Al Al O Al O Al O O O O", "tags": "10000011001001100010110110111100101010111001000100110000111000100000101021221112222212211222121221111221111112211112122111212222222222111122111111111111111111111111", "positions_angstrom": [[8.39, 9.126, 9.84], [5.124, 1.172, 6.486], [5.323, 3.706, 8.824], [8.865, 1.651, 6.189], [7.66, 2.62, 6.708], [10.136, 1.412, 7.159], [7.768, 2.694, 12.928], [3.544, 0.362, 10.895], [8.237, 4.099, 6.455], [4.528, 6.225, 8.83], [8.655, 6.695, 14.832], [8.641, 9.618, 8.316], [7.549, 8.554, 5.464], [2.953, 1.085, 12.261], [3.042, 2.684, 12.026], [0.167, 6.698, 8.85], [8.772, 8.165, 7.614], [3.753, 8.69, 9.291], [2.81, 9.928, 9.74], [9.89, 0.076, 8.037], [9.414, 4.307, 10.258], [3.536, 0.959, 13.76], [0.75, 8.021, 8.054], [9.583, 5.595, 14.189], [0.956, 9.54, 12.087], [2.434, 0.303, 8.35], [7.517, 7.96, 10.624], [7.879, 6.386, 10.51], [2.176, 3.719, 11.135], [3.219, 4.373, 10.125], [5.025, 7.752, 8.874], [9.002, 6.321, 5.645], [6.388, 2.007, 10.582], [10.246, 2.674, 8.188], [8.392, 9.57, 12.718], [6.013, 2.256, 9.021], [9.857, 9.556, 12.082], [3.163, 4.462, 7.426], [10.036, 2.886, 9.834], [1.577, 4.832, 12.105], [7.535, 0.301, 12.143], [3.552, 1.296, 6.106], [1.809, 5.321, 7.124], [3.483, 5.531, 14.374], [9.44, 5.14, 6.674], [1.423, 5.681, 8.677], [2.34, 0.419, 6.74], [9.265, 5.713, 11.009], [8.935, 7.883, 6.005], [7.305, 10.165, 7.591], [1.535, 9.291, 10.558], [2.719, 2.994, 18.59], [4.047, 4.688, 8.818], [1.264, 8.144, 6.505], [5.156, 1.198, 8.124], [0.493, 4.634, 6.404], [6.04, 8.075, 10.049], [7.696, 1.786, 11.564], [9.05, 1.849, 10.622], [9.471, 5.82, 8.151], [0.996, 1.225, 6.334], [10.416, 8.448, 5.601], [9.337, 5.505, 12.602], [2.024, 6.709, 6.258], [6.22, 2.295, 5.996], [6.49, 9.203, 6.543], [7.465, 2.416, 8.312], [5.609, 8.139, 7.398], [10.349, 6.809, 10.424], [2.268, 9.375, 6.217], [1.052, 2.83, 10.374], [5.518, 10.246, 5.808], [4.475, 5.072, 23.486], [0.381, 4.904, 19.823], [6.96, 10.32, 21.718], [8.435, 3.321, 23.105], [9.672, 6.817, 19.333], [5.617, 8.559, 19.926], [6.044, 7.111, 17.99], [1.71, 3.318, 21.719], [4.478, 8.57, 23.482], [6.957, 3.322, 21.722], [9.682, 3.329, 21.518], [4.478, 1.57, 23.483], [7.606, 8.258, 12.202], [5.845, 5.072, 22.013], [4.435, 10.323, 21.526], [8.12, 3.399, 17.749], [8.26, 1.332, 19.135], [1.71, 6.817, 21.722], [2.035, 1.566, 23.533], [9.73, 1.573, 23.471], [0.331, 8.579, 19.874], [0.596, 5.068, 22.004], [5.959, 10.274, 18.045], [7.289, 8.572, 23.534], [2.034, 5.065, 23.534], [0.301, 1.647, 19.806], [8.021, 9.259, 16.803], [8.312, 8.593, 19.35], [1.475, 1.479, 18.035], [0.6, 8.567, 22.002], [4.431, 6.823, 21.527], [5.724, 5.126, 19.813], [0.688, 6.06, 14.471], [3.098, 5.208, 19.889], [6.743, 1.802, 17.837], [5.623, 3.456, 17.908], [4.523, 4.826, 15.845], [0.6, 1.567, 22.001], [7.29, 1.57, 23.533], [7.228, 1.523, 15.86], [9.41, 4.049, 14.872], [9.521, 10.215, 19.461], [4.403, 3.535, 19.487], [2.035, 8.569, 23.533], [3.214, 8.314, 19.0], [6.959, 6.82, 21.723], [1.712, 10.318, 21.716], [1.832, 4.928, 18.36], [1.607, 1.538, 16.072], [0.06, 8.358, 16.039], [9.728, 5.073, 23.478], [9.439, 3.349, 19.278], [9.73, 8.569, 23.474], [8.436, 6.819, 23.106], [4.43, 3.326, 21.528], [9.683, 6.822, 21.517], [7.288, 5.07, 23.536], [3.18, 3.317, 23.112], [8.436, 10.319, 23.103], [5.847, 1.57, 22.011], [9.686, 10.321, 21.517], [3.182, 10.317, 23.109], [3.645, 5.584, 17.532], [7.082, 5.253, 17.895], [5.272, 1.606, 19.767], [4.451, 6.79, 19.323], [3.182, 6.817, 23.112], [5.848, 8.571, 22.011], [4.438, 10.148, 19.384], [0.347, 3.386, 17.52], [8.44, 5.133, 19.564], [1.609, 8.643, 17.646], [2.882, 2.09, 14.912], [2.528, 8.16, 16.041], [4.134, 2.955, 15.715], [6.46, 5.111, 16.015], [1.609, 3.416, 14.576], [1.278, 7.848, 14.825], [8.436, 9.596, 14.315], [1.973, 4.964, 13.771], [9.556, 1.55, 15.239], [8.237, 2.636, 14.6], [8.425, 0.142, 15.658], [8.91, 7.797, 16.135], [8.658, 6.655, 17.539], [0.287, 2.817, 15.623], [0.9, 6.733, 18.113], [6.893, 8.698, 18.233], [0.228, 10.313, 17.869], [1.435, 8.52, 13.243], [1.414, 0.57, 12.406], [2.869, 0.119, 18.247]]}, "structure_after_r2SCAN": {"cell_angstrom": [10.5, 10.5, 29.0], "elements": "O Si O O Si Si O O O O O Si O Si O Si O O Si O O O O Si Si O Si O Si O Si O O O Si Si O O Si O O O Si O Si O Si Si Si O O O Si Si O O O Si O O O O O O O Si O O O O O O O O O Hf Hf O O O O O O O O Hf O O O O O O O Hf O O O O O O Hf Hf O O O O Hf O Hf Hf O O O Hf Hf O O O O Hf O O O Hf O Hf O O O Hf Hf Hf O Hf O Hf O Hf Hf Hf Hf O O Hf Al O O O O Al O Al O Al Al Al O Al O Al O O O O", "tags": "10000011001001100010110110111100101010111001000100110000111000100000101021221112222212211222121221111221111112211112122111212222222222111122111111111111111111111111", "positions_angstrom": [[8.387, 9.159, 9.855], [5.124, 1.172, 6.486], [5.323, 3.706, 8.824], [8.865, 1.651, 6.189], [7.66, 2.62, 6.708], [10.136, 1.412, 7.159], [7.748, 2.924, 12.814], [3.54, 0.383, 10.828], [8.237, 4.099, 6.455], [4.528, 6.225, 8.83], [8.793, 6.931, 14.611], [8.641, 9.618, 8.316], [7.549, 8.554, 5.464], [2.948, 1.08, 12.184], [2.962, 2.706, 12.051], [0.167, 6.698, 8.85], [8.772, 8.165, 7.614], [3.753, 8.69, 9.291], [2.812, 9.929, 9.691], [9.89, 0.076, 8.037], [9.364, 4.317, 10.22], [3.594, 0.946, 13.647], [0.75, 8.021, 8.054], [9.699, 5.769, 14.078], [0.991, 9.545, 11.986], [2.434, 0.303, 8.35], [7.499, 8.005, 10.628], [7.864, 6.433, 10.539], [2.144, 3.737, 11.095], [3.241, 4.3, 10.105], [5.025, 7.752, 8.874], [9.002, 6.321, 5.645], [6.385, 1.962, 10.584], [10.246, 2.674, 8.188], [8.429, 9.594, 12.729], [6.013, 2.256, 9.021], [9.894, 9.465, 12.126], [3.163, 4.462, 7.426], [10.009, 2.898, 9.812], [1.598, 4.957, 11.954], [7.678, 0.45, 12.334], [3.552, 1.296, 6.106], [1.809, 5.321, 7.124], [3.611, 5.709, 14.112], [9.44, 5.14, 6.674], [1.423, 5.681, 8.677], [2.34, 0.419, 6.74], [9.256, 5.732, 10.956], [8.935, 7.883, 6.005], [7.305, 10.165, 7.591], [1.49, 9.337, 10.446], [2.855, 3.202, 18.241], [4.047, 4.688, 8.818], [1.264, 8.144, 6.505], [5.156, 1.198, 8.124], [0.493, 4.634, 6.404], [6.028, 8.094, 10.052], [7.708, 1.872, 11.565], [9.038, 1.853, 10.601], [9.471, 5.82, 8.151], [0.996, 1.225, 6.334], [10.416, 8.448, 5.601], [9.411, 5.536, 12.53], [2.024, 6.709, 6.258], [6.22, 2.295, 5.996], [6.49, 9.203, 6.543], [7.465, 2.416, 8.312], [5.609, 8.139, 7.398], [10.339, 6.837, 10.408], [2.268, 9.375, 6.217], [1.011, 2.843, 10.384], [5.518, 10.246, 5.808], [4.645, 5.281, 23.086], [0.547, 5.104, 19.456], [7.129, 10.53, 21.318], [8.604, 3.53, 22.705], [9.83, 7.028, 18.949], [5.796, 8.741, 19.53], [6.194, 7.32, 17.569], [1.879, 3.527, 21.32], [4.647, 8.779, 23.083], [7.126, 3.531, 21.323], [9.852, 3.539, 21.118], [4.647, 1.78, 23.083], [7.535, 8.371, 12.2], [6.014, 5.281, 21.613], [4.604, 10.532, 21.126], [8.241, 3.578, 17.416], [8.4, 1.568, 18.867], [1.879, 7.027, 21.322], [2.205, 1.775, 23.133], [9.899, 1.782, 23.072], [0.498, 8.804, 19.461], [0.766, 5.278, 21.605], [6.096, 10.457, 17.712], [7.459, 8.782, 23.134], [2.204, 5.275, 23.135], [0.454, 1.853, 19.447], [8.336, 9.655, 16.788], [8.438, 8.73, 19.15], [1.622, 1.682, 17.705], [0.769, 8.776, 21.602], [4.601, 7.032, 21.127], [5.893, 5.351, 19.421], [0.81, 6.208, 14.354], [3.243, 5.437, 19.514], [6.842, 2.009, 17.589], [5.736, 3.669, 17.507], [4.728, 4.953, 15.497], [0.769, 1.776, 21.602], [7.46, 1.779, 23.133], [7.27, 1.721, 15.613], [9.501, 4.251, 14.775], [9.606, 10.389, 19.04], [4.54, 3.776, 19.086], [2.205, 8.778, 23.133], [3.38, 8.534, 18.7], [7.128, 7.03, 21.323], [1.882, 10.528, 21.316], [1.972, 5.133, 17.987], [1.666, 1.697, 15.751], [0.252, 8.596, 15.764], [9.898, 5.283, 23.079], [9.593, 3.534, 18.916], [9.899, 8.779, 23.074], [8.605, 7.028, 22.706], [4.599, 3.536, 21.128], [9.852, 7.031, 21.117], [7.457, 5.28, 23.136], [3.35, 3.526, 22.712], [8.606, 10.529, 22.703], [6.016, 1.78, 21.611], [9.855, 10.531, 21.117], [3.352, 10.526, 22.709], [3.835, 5.725, 17.178], [7.296, 5.5, 17.479], [5.431, 1.831, 19.374], [4.602, 6.98, 18.914], [3.351, 7.026, 22.712], [6.017, 8.781, 21.611], [4.574, 10.333, 19.005], [0.464, 3.577, 17.206], [8.612, 5.351, 19.146], [1.76, 8.884, 17.356], [2.949, 2.253, 14.612], [2.73, 8.299, 15.816], [4.229, 3.121, 15.362], [6.709, 5.156, 15.598], [1.697, 3.621, 14.37], [1.474, 7.962, 14.637], [8.499, 9.569, 14.366], [2.074, 5.155, 13.579], [9.595, 1.769, 14.986], [8.236, 2.922, 14.479], [8.522, 0.414, 15.476], [9.048, 8.209, 15.754], [8.78, 6.985, 17.18], [0.36, 3.002, 15.355], [1.064, 6.929, 17.762], [7.038, 8.886, 18.004], [0.383, 10.542, 17.529], [1.64, 8.512, 13.027], [1.402, 0.58, 12.339], [3.017, 0.321, 17.888]]}, "run_times": ["melt and quench of 2 cells with the learned potential PET-MAD, 64 runs (164 atoms): 2,243 to 5,578 s each on 4 vCPUs (AMD EPYC, Intel Xeon).", "r²SCAN relaxation, 128 runs (164 atoms): 92 to 671 s each on 16 vCPUs (AMD EPYC, Intel Xeon).", "HSE06 single point, 4 runs (164 atoms): 344 to 856 s each on 16 vCPUs (AMD EPYC, Intel Xeon)."]}